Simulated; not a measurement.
{"formula": "LaMg2Au4In", "space_group": "R-3m", "property": "Mössbauer parameters", "of": {"nucleus": "197Au"}, "method": {"name": "r²SCAN", "program": "dft", "known_error": "Those of linear gold(I) were 11 to 38% too small, and those of square-planar gold(III) up to 1.9 mm/s off, most of all where the measured one is near zero."}, "notes": ["Spin–orbit coupling is left out, which can move the gradients at and beside Au and In. In our tests it moved some heavy elements' by next to nothing, and Bi's in Bi₂Se₃ by over half.", "The line was fitted to shifts from −1.47 to +2.45 mm/s, so one outside that range may be further off."], "values": {"sites": {"Au1": {"isomer_shift_mm_per_s": null, "quadrupole_splitting_mm_per_s": 0.65, "Vzz_1e21_V_per_m2": 6.14, "asymmetry": 0, "Vzz_axis": "along c"}, "Au2": {"isomer_shift_mm_per_s": null, "quadrupole_splitting_mm_per_s": -0.42, "Vzz_1e21_V_per_m2": -3.93, "asymmetry": 0, "Vzz_axis": "along c (towards a neighbouring In)"}}}, "structure": {"cell": {"a": 4.595, "c": 28.077}, "sites": [["La", "3a", 0, 0, 0], ["Mg", "6c", 0, 0, 0.238], ["Au", "6c", 0, 0, 0.122], ["Au", "6c", 0, 0, 0.396], ["In", "3b", 0, 0, 0.5]], "relaxed_in": "r²SCAN", "starting_structure": "a calculated one from the Alexandria database"}, "ground_state": {"method": "r²SCAN", "program": "dft", "energy_above_hull_meV_per_atom": 88, "magnetic_order": "none"}, "notes_on_the_results": {"notes": ["The parameters are for atoms at rest. Velocities are for the γ ray of 77.3 keV. The splitting has the sign of eQVzz, for the ground level's tabulated quadrupole moment Q of +547 mb (Stone, IAEA, INDC(NDS)-0833, 2021). A site's number counts its element's sites in the structure's order.", "At Au1 the isomer shift comes out as +4.18 mm/s.", "At Au2 the isomer shift comes out as +6.34 mm/s.", "By Löwdin's projections in the DFT code, Au1's d orbitals hold 9.75 electrons, and dxy + dx²−y² − (dxz + dyz)/2 − dz² is −0.01, with z along the axis of Vzz; Au2's d orbitals hold 9.69 electrons, and dxy + dx²−y² − (dxz + dyz)/2 − dz² is +0.02, with z along the axis of Vzz. These counts move charge from anions to cations, so they compare only between sites with like neighbours, and to about 0.03 electron. A positive imbalance makes Vzz more positive, but uneven p orbitals, which aren't counted, often outweigh it.", "The isomer shift is against a source in Pt, from the density at the nucleus by a straight line that is fitted to the measured shifts of 12 sites. It misses those by nearly a fifth of their range, so the shift isn't given as a value."]}, "run_times": {"this_property": ["r²SCAN single point with electric field gradients (8 atoms, 2,700 k-points): 66 s on 4 vCPUs (Intel Xeon).", "r²SCAN single point with electric field gradients on a coarser k-mesh as a check (8 atoms, 1,323 k-points): 47 s on 4 vCPUs (Intel Xeon).", "r²SCAN single point (8 atoms, 578 k-points): 27 s on 4 vCPUs (AMD EPYC).", "Together these used 9.3 vCPU-minutes."]}}